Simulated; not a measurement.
{"film": "amorphous Ga–Zn oxide (Ga:Zn = 2:1)", "defect": "one added H", "series": "Added H atoms in amorphous Ga–Zn oxide (Ga:Zn = 2:1), from site to site", "method": "Plane-wave PAW DFT in our DFT code, at the one k-point (¼, ¼, ¼) and at the film's own fixed lattice. r²SCAN found the structures, with the middle of a smooth cutoff at 330 eV in the searches and then at 540 eV. HSE06, DD-PBE0 and HISS are single points at those structures, at 510 eV. DD-PBE0 has 1/ε∞ = 0.313 of exact exchange, by the film's calculated ε∞, and HISS is a double range-separated hybrid. An even number of electrons was relaxed without spin, and then tested for a lower magnetic state in r²SCAN, but in the hybrids only at saddles with a narrow gap. \"HSE06, relaxed\" is no single point, but has each structure converged again in HSE06. At each charge DFT relaxed starting structures about the site, and for a full shell that stayed there a learned potential proposed more. The lowest form at the site was taken, which needn't be the lowest in the cell. Where hops were searched, it then settled, step by step, into any lower minimum that it reaches with its electrons kept, either over less than 0.2 eV or, if that minimum is no hop away, by a way no higher than its lowest hop. Values are for the settled form unless they say otherwise. H was searched throughout one sphere, of radius 3.5 Å about an O, so its forms lie at different places. At +1 it's a hydroxyl. At −1 it was searched as H⁻ on metal, and separately as a hydroxyl beside two electrons that metals trap within 4.2 Å of the H, and a level takes the lower of those in each method unless it says otherwise. That second search mostly began by drawing two metals together as the O between them made way. It had no learned potential, hops or settling, so how fast its form arises is unknown, and charge 0 wasn't started from it. A hop moves an O or H by over 1.5 Å to another site, or changes what an H is bonded to. It keeps any trapped electrons at every minimum and saddle on its way, and in r²SCAN has a barrier back of at least 0.15 eV. Its barrier is r²SCAN's highest saddle over the start, with no zero-point energy or correction for images. Where it has several, those within 0.1 eV of that one were tested too, and some lower ones, as where its prefactor is large. Its rate adds the waiting time over any of them that lengthens the wait by a quarter or more in some method. An untested one may still be the slowest. A rate is along that one way, and counts no time in any minimum but the start. A hop's end may fall further. A single hop may be undone, so these aren't the activation energies of diffusion. Climbing-image nudged elastic bands (NEBs) ran towards the likeliest neighbouring minima. A saddle was sought at each hump, and any that converged was relaxed down both sides, until saddles, or NEBs with no hump, joined the two ends, or a few rounds had run. The lowest hops found are given, with each sort of end in turn. Rates are from harmonic transition-state theory with quantum modes and no thermal expansion, times Skodje and Truhlar's tunnelling factor for a parabolic barrier. A prefactor is one saddle's rate divided by exp(−barrier/kT), so it includes the zero-point energy, which the barrier leaves out. Every method's rate has r²SCAN's prefactor, in which any other mode within 15 cm⁻¹ of zero counts as 15. The modes are the whole cell's, at the lower cutoff. Structures and charges are r²SCAN's. In, Ga and Zn count as bonded to O within 2.65, 2.35 and 2.5 Å, and to H within 2.45, 2.2 and 2.25. A bond to O is broken or made if it passes that by 0.15 Å on both sides. Coordinates are in Å from the O, the vacant site, the H or the middle of two H.", "film's_making": "The film is modelled by 8 cubic, periodic and stoichiometric cells of 168 atoms, with no surface and no hydrogen of their own. A learned potential cooled each from a melt, at 10 K/ps from 1,900 to 700 K, at no pressure. r²SCAN relaxed the cells to zero pressure, though a cube keeps a shear stress of about 1 GPa, and aged them: it put a vacancy (neutral, and +2) or a proton at each O, or a hydride beside each metal atom, relaxed, undid that and relaxed again, and kept any form that was over 0.04 eV lower with no O–O or metal–metal bond. A wider search can still find lower ones. A sputtered or ALD film isn't made so, and its structure may differ.", "known_errors": "At 34 sites r²SCAN's search was repeated with twice the effort and another seed. Of their 50 lowest barriers, 37 stayed within 0.05 eV. The rest moved by a median of 24%, and three several-fold, mostly as the defect began in another form. At the full cutoff and with opposite finite differences, 12 hops' r²SCAN prefactors moved by 0.08 of a decade (root mean square; 20%), but the harmonic approximation itself wasn't tested. Converged again in cells eight times as large, in r²SCAN at the lower cutoff, 61 barriers moved by 0.10 eV (root mean square; 12% of their mean), and most where the defect rearranges the film widely. Nine more had saddles whose filled level lay over r²SCAN's conduction edge or within 0.3 eV of it, and at least four of those ionised. Even with their electrons kept at the defect, the nine fell by 25% on average (17% in HSE06 at those structures), and two by over 75%. At the same structures, 31 r²SCAN barriers differed in VASP by 0.05 eV (root mean square; 6%). Against the RPA at the same structures, 36 barriers of defects with H were on average 12% lower in r²SCAN, and 7 to 8% in HSE06 and DD-PBE0, while HISS's scattered by 12%. For 24 of bare vacancies, the root mean square difference was 5% in HSE06 and DD-PBE0, 10% in r²SCAN and 14% in HISS. ", "lab_check": "We found no measurement of single hops in a film, or of H⁻'s, so only H⁺'s long-range diffusion was tested. For H⁺ in crystalline In₂O₃, HSE06's diffusivity at 450 °C was 6 times the measured one, within our bar of 30 times, but its activation energy was 44% (0.21 eV) too high, which misses our bar of 25%. In amorphous InGaZnO₄, HSE06's diffusivity (a geometric mean of eight cells) was off from four measured ones by a factor of 12 (from the logarithms' root mean square), within the bar of 30, being about 12 times too low at 100 °C and 19 times too high at 400. Its activation energy was 54% (0.44 eV) over the slope through those four, which misses the bar of 25%, and the other methods' were 46 to 68% over. The search was widened after the first comparison, in which HSE06 had a factor of 14 and 61%. The four are from one study, by way of a later paper's figure, of films rich in H whose ratio we took to be 1:1:1, and don't lie on one line: deuterium's slope up to 200 °C is 0.89 eV, and H's from 300 °C is 1.29. In crystalline ZnO, where we set no bar as measured slopes disagree, HSE06's diffusivity at 300 °C was about 85 times two measured ones, which traps may lower. Models of films' anneals and transistors' drift that were built on like calculations have missed their tests against measurements.", "cell": {"atoms": "Ga48 Zn24 O96", "side_Å": 12.9, "film's_density_g/cm³": 5.08}, "site": "cell 7, site 88, an O that was chosen at random, apart from its cell's others", "charges": [{"charge": "+1", "start": {"hydrogen_is": "a hydroxyl", "hydrogen": [{"nearest_O_Å": 0.973, "next_O_Å": 2.16, "between_those_O_Å": 3.09, "nearest_O's_metals": "Ga at 1.84 Å (4 O), Zn at 2.00 Å (4 O)", "Bader_charge_e": 0.63}]}, "search": "17 relaxations at neighbouring places, 64 NEBs and 3 saddles", "hops": [{"hop": "the proton moves to another O", "saddles_on_the_way": 2, "H_moves_Å": [2.02], "film's_change": {"furthest_move": "Ga by 2.38 Å", "move_over_0.5_Å": "2 Ga, 3 Zn and 1 O", "bonds_broken": "3 Ga–O and 3 Zn–O", "bonds_made": "4 Ga–O and 2 Zn–O"}, "saddle": {"its_unstable_mode_moves_most": "Ga", "hydrogen": [{"nearest_O_Å": 1.16, "next_O_Å": 1.3, "between_those_O_Å": 2.46, "nearest_O's_metals": "Ga at 1.86 Å (4 O), Ga at 1.88 Å (4 O)", "Bader_charge_e": 0.62}], "atoms_within_3.5_Å_of_the_moving_H_xyz": "H 0.00 0.00 0.00; O 0.10 -1.08 0.41; O -0.16 1.19 -0.50; Ga 0.58 -1.98 -1.15; Ga -1.59 -1.34 1.18; Zn 1.56 1.90 -0.14; Ga -1.65 1.85 0.35; O -2.20 0.36 1.34; O -0.07 -0.97 -2.55; O 2.42 -1.51 -1.42; O -2.34 -2.36 -0.22; O 1.87 1.57 -2.37; O 3.19 1.23 0.43; Ga 0.10 2.05 -2.81"}, "end": {"hydrogen_is": "a hydroxyl", "hydrogen": [{"nearest_O_Å": 0.977, "next_O_Å": 1.9, "between_those_O_Å": 2.86, "nearest_O's_metals": "Ga at 1.86 Å (4 O), Zn at 1.94 Å (4 O)", "Bader_charge_e": 0.61}]}, "end_over_the_start_eV": {"r²SCAN": 1.34, "HSE06": 1.38, "DD-PBE0": 1.42, "HISS": 1.48, "HSE06, relaxed": 1.37}, "barrier_eV": {"r²SCAN": 1.92, "HSE06": 2.0, "DD-PBE0": 2.08, "HISS": 2.22, "HSE06, relaxed": 1.99}, "barrier's_range_across_methods": {"eV": 0.29, "percent_of_their_mean": 14}, "notes": ["It has no rates, as the start or the saddle has another imaginary mode, or the saddle none."]}, {"hop": "the proton moves to another O", "saddles_on_the_way": 2, "H_moves_Å": [3.04], "film's_change": {"furthest_move": "Ga by 2.32 Å", "move_over_0.5_Å": "2 Ga and 2 Zn", "bonds_broken": "2 Ga–O and 3 Zn–O", "bonds_made": "3 Ga–O and 2 Zn–O"}, "saddle": {"its_unstable_mode_moves_most": "H", "hydrogen": [{"nearest_O_Å": 1.216, "next_O_Å": 1.25, "between_those_O_Å": 2.42, "nearest_O's_metals": "Ga at 1.87 Å (4 O), Ga at 1.89 Å (4 O)", "Bader_charge_e": 0.63}], "atoms_within_3.5_Å_of_the_moving_H_xyz": "H 0.00 0.00 0.00; O -0.31 -0.11 -1.17; O 0.02 -0.31 1.22; Zn 0.80 -1.89 0.40; Ga -2.15 -0.05 -0.86; O -2.52 -1.07 0.64; Ga -1.77 -0.40 2.30; Ga 1.19 -0.05 2.72; Ga 0.10 -0.55 -2.96; O -2.67 1.67 -0.67; O 2.36 -2.10 -0.59; O 2.90 -0.13 1.59", "imaginary_wavenumber_cm⁻¹": 1083}, "end": {"hydrogen_is": "a hydroxyl", "hydrogen": [{"nearest_O_Å": 0.97, "next_O_Å": 2.5, "between_those_O_Å": 2.68, "nearest_O's_metals": "Ga at 1.92 Å (5 O), Zn at 2.02 Å (4 O), Ga at 2.25 Å (5 O)", "Bader_charge_e": 0.61}]}, "end_over_the_start_eV": {"r²SCAN": 1.18, "HSE06": 1.2, "DD-PBE0": 1.25, "HISS": 1.32, "HSE06, relaxed": 1.2}, "barrier_eV": {"r²SCAN": 1.93, "HSE06": 1.99, "DD-PBE0": 2.07, "HISS": 2.19, "HSE06, relaxed": 1.99}, "barrier's_range_across_methods": {"eV": 0.25, "percent_of_their_mean": 13}, "zero-point_change_eV": -0.15, "rates": {"100 °C": {"prefactor_THz": 12000.0, "log10_of_the_rate_per_second": {"r²SCAN": -10.1, "HSE06": -10.8, "DD-PBE0": -11.9, "HISS": -13.5, "HSE06, relaxed": -10.7}, "range_in_decades": 3.4, "H's_rate_over_D's": 5.7}, "250 °C": {"prefactor_THz": 2400.0, "log10_of_the_rate_per_second": {"r²SCAN": -3.2, "HSE06": -3.8, "DD-PBE0": -4.6, "HISS": -5.7, "HSE06, relaxed": -3.7}, "range_in_decades": 2.4, "H's_rate_over_D's": 3.3}, "400 °C": {"prefactor_THz": 1100.0, "log10_of_the_rate_per_second": {"r²SCAN": 0.6, "HSE06": 0.2, "DD-PBE0": -0.5, "HISS": -1.3, "HSE06, relaxed": 0.2}, "range_in_decades": 1.9, "H's_rate_over_D's": 2.5}}, "notes": ["Its prefactor is unusually large, as the modes are much softer at the saddle. The harmonic rate may be too high, or another of its saddles may limit it."]}]}, {"charge": "−1", "start": {"hydrogen_is": "H on metal", "hydrogen": [{"nearest_O_Å": 2.515, "its_metals": "Ga at 1.57 Å (4 O)", "Bader_charge_e": -0.4}]}, "search": "22 relaxations at neighbouring places, 12 NEBs and 12 saddles", "ionising": "It can give electrons to the conduction band, as it becomes a hydroxyl. In r²SCAN the lowest such way found has its top 1.24 eV over the start. That is only an upper bound, and has no rate, since the band lies well over its true edge at this k-point.", "hops": [{"hop": "H moves among the metals", "saddles_on_the_way": 2, "at_the_highest": "a rearrangement on the way", "H_moves_Å": [2.35], "film's_change": {"furthest_move": "O by 1.33 Å", "move_over_0.5_Å": "2 O and 1 Zn", "bonds_broken": "1 Zn–O", "bonds_made": "1 Ga–O and 1 Zn–O"}, "saddle": {"its_unstable_mode_moves_most": "H", "hydrogen": [{"nearest_O_Å": 2.306, "its_metals": "Zn at 1.63 Å (3 O)", "Bader_charge_e": -0.44}], "atoms_within_3.5_Å_of_the_moving_H_xyz": "H 0.00 0.00 0.00; Zn -0.86 1.14 -0.78; O 1.80 0.98 -1.05; Ga 1.73 1.30 0.80; Ga 1.58 -0.78 -1.60; O 0.28 1.37 2.03; O -1.25 -1.31 1.86; O 0.50 -2.22 -1.27; O -1.22 0.59 -2.61; Ga -0.39 -0.11 2.96; O -2.84 0.91 -0.31; Zn -2.92 -0.58 0.90; O -0.52 3.06 -0.28; Ga -1.18 -2.87 -1.16", "imaginary_wavenumber_cm⁻¹": 81}, "end": {"hydrogen_is": "H on metal", "hydrogen": [{"nearest_O_Å": 2.329, "its_metals": "Ga at 1.73 Å (4 O), Zn at 1.73 Å (3 O)", "Bader_charge_e": -0.45}]}, "end_over_the_start_eV": {"r²SCAN": 0.84, "HSE06": 0.85, "DD-PBE0": 0.89, "HISS": 1.01, "HSE06, relaxed": 0.85}, "barrier_eV": {"r²SCAN": 1.01, "HSE06": 1.01, "DD-PBE0": 1.04, "HISS": 1.16, "HSE06, relaxed": 1.01}, "barrier's_range_across_methods": {"eV": 0.15, "percent_of_their_mean": 15}, "zero-point_change_eV": -0.05, "other_saddles_that_slow_it": [{"over_r²SCAN's_highest_eV": {"r²SCAN": -0.09, "HSE06": -0.09, "DD-PBE0": -0.09, "HISS": -0.11}, "imaginary_wavenumber_cm⁻¹": 160, "zero-point_change_eV": -0.05, "prefactor_THz": {"100 °C": 14.0, "250 °C": 11.0, "400 °C": 9.5}}], "rates": {"100 °C": {"prefactor_THz": 18.0, "log10_of_the_rate_per_second": {"r²SCAN": -0.4, "HSE06": -0.4, "DD-PBE0": -0.9, "HISS": -2.4, "HSE06, relaxed": -0.4}, "range_in_decades": 2.1, "H's_rate_over_D's": 1.2}, "250 °C": {"prefactor_THz": 13.0, "log10_of_the_rate_per_second": {"r²SCAN": 3.3, "HSE06": 3.3, "DD-PBE0": 3.0, "HISS": 1.9, "HSE06, relaxed": 3.3}, "range_in_decades": 1.4, "H's_rate_over_D's": 1.2}, "400 °C": {"prefactor_THz": 11.0, "log10_of_the_rate_per_second": {"r²SCAN": 5.4, "HSE06": 5.4, "DD-PBE0": 5.1, "HISS": 4.3, "HSE06, relaxed": 5.4}, "range_in_decades": 1.1, "H's_rate_over_D's": 1.1}}, "notes": ["Its rates, and H's over D's (in r²SCAN), count the other saddle given too, while the barrier and the prefactor beside them are those of r²SCAN's highest alone. A height over it is from single points at both saddles, as the search left them, with spin tested only at a narrow gap. Relaxed HSE06 takes HSE06's."]}, {"hop": "from H on metal to a hydroxyl", "saddles_on_the_way": 1, "H_moves_Å": [1.87], "film's_change": {"furthest_move": "Ga by 0.39 Å", "bonds_broken": "1 Ga–O"}, "saddle": {"its_unstable_mode_moves_most": "H", "hydrogen": [{"nearest_O_Å": 1.379, "next_O_Å": 2.75, "between_those_O_Å": 3.01, "nearest_O's_metals": "Ga at 1.81 Å (4 O), Zn at 1.89 Å (4 O)", "its_metals": "Ga at 1.60 Å (3 O)", "Bader_charge_e": 0.07}], "atoms_within_3.5_Å_of_the_moving_H_xyz": "H 0.00 0.00 0.00; O 0.96 0.68 0.72; Ga -1.34 0.73 -0.45; Ga 1.50 -0.64 1.84; O 0.76 -2.26 1.37; Zn 2.60 0.96 -0.19; O -1.04 2.65 -0.26; O -1.64 0.80 -2.42; O 0.25 -1.91 -2.39; O -1.66 -0.92 2.49; O -3.01 0.99 0.49; Ga -1.30 -1.04 -2.80; Ga 0.62 3.24 0.28; Zn 2.09 -1.21 -2.40; O 2.61 -2.12 -0.83; Ga -0.78 -2.57 2.20", "imaginary_wavenumber_cm⁻¹": 1085}, "end": {"hydrogen_is": "a hydroxyl", "hydrogen": [{"nearest_O_Å": 1.003, "next_O_Å": 2.69, "between_those_O_Å": 2.92, "nearest_O's_metals": "Ga at 1.85 Å (4 O), Zn at 1.95 Å (4 O)", "Bader_charge_e": 0.5}], "trapped_electrons": {"of_the_highest_filled_level": "Ga with 3 O has 33% (and gains 1.01 e)"}}, "end_over_the_start_eV": {"r²SCAN": 1.43, "HSE06": 1.48, "DD-PBE0": 1.58, "HISS": 1.73, "HSE06, relaxed": 1.47}, "barrier_eV": {"r²SCAN": 1.77, "HSE06": 1.88, "DD-PBE0": 1.97, "HISS": 2.09, "HSE06, relaxed": 1.88}, "barrier's_range_across_methods": {"eV": 0.32, "percent_of_their_mean": 17}, "zero-point_change_eV": -0.08, "rates": {"100 °C": {"prefactor_THz": 450.0, "log10_of_the_rate_per_second": {"r²SCAN": -9.2, "HSE06": -10.7, "DD-PBE0": -12.0, "HISS": -13.6, "HSE06, relaxed": -10.8}, "range_in_decades": 4.4, "H's_rate_over_D's": 2.8}, "250 °C": {"prefactor_THz": 200.0, "log10_of_the_rate_per_second": {"r²SCAN": -2.7, "HSE06": -3.8, "DD-PBE0": -4.7, "HISS": -5.9, "HSE06, relaxed": -3.8}, "range_in_decades": 3.1, "H's_rate_over_D's": 2.0}, "400 °C": {"prefactor_THz": 140.0, "log10_of_the_rate_per_second": {"r²SCAN": 0.9, "HSE06": 0.1, "DD-PBE0": -0.6, "HISS": -1.5, "HSE06, relaxed": 0.1}, "range_in_decades": 2.4, "H's_rate_over_D's": 1.7}}, "notes": ["At the end, in r²SCAN, the highest filled level lies over the conduction edge or within 0.3 eV of it, so in a larger cell the band may take its electrons."]}]}], "note_on_the_runs": "A run of rough relaxations has up to four, with the time of all and the steps of the longest.", "run_times": ["rough r²SCAN relaxations of a search, in our DFT code, 11 runs (169 atoms): 133 to 1,215 s each on 4 vCPUs (AMD EPYC, Intel Xeon).", "rough r²SCAN bands, with their saddles and descents, in our DFT code, 76 runs (169 atoms): 171 to 5,360 s each on 4 vCPUs (AMD EPYC, Intel Xeon).", "r²SCAN saddle search and single point, in our DFT code, 5 runs (169 atoms): 192 to 501 s each on 8 vCPUs (AMD EPYC, Intel Xeon).", "single points in HSE06, DD-PBE0, HISS, with the search for lower states, in our DFT code, 8 runs (169 atoms): 38 to 63 s each on one H100.", "HSE06 saddle search and single point, in our DFT code, 4 runs (169 atoms): 25 to 37 s each on one H100.", "r²SCAN relaxation and single point, in our DFT code, 4 runs (169 atoms): 157 to 262 s each on 8 vCPUs (AMD EPYC).", "HSE06 relaxation and single point, in our DFT code, 4 runs (169 atoms): 21 to 34 s each on one H100.", "the whole cell's rough r²SCAN force constants, by finite differences, in our DFT code, 7 runs (169 atoms): 178 to 211 s each on one H100.", "single points in r²SCAN, HSE06, DD-PBE0, HISS, with the search for lower states, in our DFT code, 2 runs (169 atoms): 39 to 49 s each on one H100."]}